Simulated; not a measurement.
{"conductor": "RuAl (CsCl type)", "boundary": "Σ7 (321)[-111] symmetric tilt boundary", "disorientation_deg": 38.2, "guest": "Ru in place of Al", "series": ["The resistance that guests add to the Σ7 (321)[-111] symmetric tilt boundary of RuAl (CsCl type)", "The resistance that Ru adds to conductors' grain boundaries"], "method": "Landauer transmission at zero bias between two semi-infinite perfect crystals, from plane-wave PAW DFT in our DFT code, in r²SCAN, PBEsol and LAK (the meta-GGA of Lebeda, Aschebrock and Kümmel), all on one structure. The junction's potential comes from a slab of 122 atoms, with about 15 Å or more of each crystal, k-points that span 38 Å or more, a Gaussian smearing of 0.1 eV and no search for lower electronic states. Each crystal's potential comes from a bulk run of its own. The plane waves fade out smoothly around 450 eV in r²SCAN, 360 eV in PBEsol and 570 eV in LAK. The conductance per area, G, is averaged over the electrons' energies at 300 K, with the atoms at rest, and is summed over 475 inequivalent k-points in r²SCAN, which the program refined. With G₁ and G₂ the perfect crystals' ballistic conductances, the specific resistance is 1/G − (1/G₁ + 1/G₂)/2, a formula that takes the arriving electrons' directions to be randomised. 1 fΩ m² is 10⁻¹⁵ Ω m². Those sizes and methods are of the cell with 3.0 guests per nm². The clean boundary has the same cutoffs, in its own repeat.", "structure_found_by": "The clean boundary is flat, ordered and at 0 K. 764 trials on interatomic potentials, ranked by the learned potential PET-MAD, proposed its forms, at the crystal's own composition. r²SCAN relaxed the best in a periodic bicrystal, whose boundaries are about 12 Å apart, and this is the lowest that ended soundly, or the simplest that ties with it. It was then set between two perfect crystals at r²SCAN's lattice, which were held at the offset of that bicrystal's grains, and r²SCAN relaxed the 19 Å between them again, in a slab with about 7 Å or more of each. At 1.0 guests per nm², a learned potential proposed the guest's sites, r²SCAN relaxed 6 of them, and the lowest sound one was taken. Each denser cell starts from that site in a smaller repeat, with no new search, so it needn't be the lowest form at its coverage, and whether it would form wasn't calculated. Every cell was relaxed as a bicrystal with guests at one of its two boundaries, whose grains could part and slide, and then between perfect crystals as the clean one was. The guests are an ordered array, and not a random one. The dilute guest had no moment over 0.1 μB, so no cell has spin.", "tests": "On 15 ordered grain boundaries in 11 conductors, 25 Å of each crystal in the slab changed the resistance by at most 0.5%. Relaxing a region about 10 Å thicker around each of those boundaries changed its resistance by at most 2%. As a second code, SIESTA with TBtrans repeated 200 of our smaller ordered boundaries in PBEsol, on the same structures and by the same formula. Of those, 95 had a guest, and 183 were drawn at random. It gave no result on 2 more. Our DFT code's whole resistance differed from SIESTA's by a median 1.3%, and by at most 20%. In seven null tests, in which the guest was the host's own atom in a shaken supercell, the resistance came within 1.5% of the clean boundary's, and our margin for a real change is twice that. Without the refined run, what the guests add in the main method moved by a median 0.2% of the clean boundary's resistance, and by at most 3%, in 51 cells of 19 cases. A null test at copper's coherent twin was then 3.6% off, so without that run the margin is 7% at a boundary that reflects under a tenth.", "lab_check": "We found no usable measurement of what a known amount of an impurity adds to a boundary's resistance. On elemental metals' clean boundaries this method missed its lab check, as in earlier studies, since real polycrystals resisted up to several times as much.", "the_dilute_site": {"about": "In r²SCAN, PBEsol and RPBE, on r²SCAN's structures, scaled to each method's lattice, at a fixed length and at 0 K. A negative energy favours the boundary over the guest's lowest such site in the bulk. In 20 tests, twice the area moved such an energy by about 0.04 eV on average (3 to 6% of the mean size), and by 0.2 eV at most. The lab check above isn't of these energies.", "sort": "in place of Al", "distance_from_the_boundary's_plane_A": 0.01}, "by_coverage": [{"guests_per_nm2": 1.0, "guests'_spacing_along_their_rows_and_between_those_A": [9.4, 10.6], "doubts": ["Some of these results are doubtful; see the notes after them."], "results": {"r²SCAN": {"specific_resistance_fOhm_m2": 1.12, "conductance_per_fOhm_m2": 0.5388, "perfect_crystal's_ballistic_conductance_per_fOhm_m2": 1.37, "percent_of_channels_reflected": 60.6, "program's_estimate_of_the_k_sum's_error_in_the_conductance_percent": 0.8}, "PBEsol": {"specific_resistance_fOhm_m2": 1.08, "conductance_per_fOhm_m2": 0.5534, "perfect_crystal's_ballistic_conductance_per_fOhm_m2": 1.37, "percent_of_channels_reflected": 59.5, "program's_estimate_of_the_k_sum's_error_in_the_conductance_percent": 0.8}, "LAK": {"specific_resistance_fOhm_m2": 1.18, "conductance_per_fOhm_m2": 0.5216, "perfect_crystal's_ballistic_conductance_per_fOhm_m2": 1.36, "percent_of_channels_reflected": 61.7, "program's_estimate_of_the_k_sum's_error_in_the_conductance_percent": 0.7}}, "clean_boundary's_specific_resistance_fOhm_m2": {"r²SCAN": 1.12, "PBEsol": 1.07, "LAK": 1.18}, "added_resistance_fOhm_m2": {"r²SCAN": 0.01, "PBEsol": 0.01, "LAK": 0.0}, "added_as_percent_of_the_clean": {"r²SCAN": 0, "PBEsol": 1, "LAK": 0}, "agreement": "The change is within our margin of 3% in every method.", "in_r²SCAN": {"guest's_neighbours_within_1.25_times_its_shortest_bonds_A": {"Ru": [2.4, 2.46, 2.53, 2.53, 2.55, 2.55, 2.56], "Al": [2.74, 2.93, 2.93, 2.94, 2.98]}, "widening_over_the_clean_boundary_A": 0.03, "grains'_slide_from_the_start_A": 0.02, "largest_change_in_a_distance_under_3.5_A_from_the_start_A": 0.06, "guest's_Bader_charge_e": -0.26}, "notes_on_the_results": {"doubts": ["In r²SCAN and PBEsol and LAK this cell or the clean one lacks the second, refined self-consistent run, so their difference is less sure."]}}, {"guests_per_nm2": 3.0, "guests'_spacing_along_their_rows_and_between_those_A": [5.2, 6.5], "doubts": ["Some of these results are doubtful; see the notes after them."], "results": {"r²SCAN": {"specific_resistance_fOhm_m2": 1.35, "conductance_per_fOhm_m2": 0.4815, "perfect_crystal's_ballistic_conductance_per_fOhm_m2": 1.37, "percent_of_channels_reflected": 64.8, "program's_estimate_of_the_k_sum's_error_in_the_conductance_percent": 0.7}, "PBEsol": {"specific_resistance_fOhm_m2": 1.28, "conductance_per_fOhm_m2": 0.4966, "perfect_crystal's_ballistic_conductance_per_fOhm_m2": 1.37, "percent_of_channels_reflected": 63.7, "program's_estimate_of_the_k_sum's_error_in_the_conductance_percent": 0.8}, "LAK": {"specific_resistance_fOhm_m2": 1.43, "conductance_per_fOhm_m2": 0.4621, "perfect_crystal's_ballistic_conductance_per_fOhm_m2": 1.36, "percent_of_channels_reflected": 66.1, "program's_estimate_of_the_k_sum's_error_in_the_conductance_percent": 0.7}}, "clean_boundary's_specific_resistance_fOhm_m2": {"r²SCAN": 1.12, "PBEsol": 1.07, "LAK": 1.18}, "added_resistance_fOhm_m2": {"r²SCAN": 0.23, "PBEsol": 0.21, "LAK": 0.25}, "added_as_percent_of_the_clean": {"r²SCAN": 20, "PBEsol": 20, "LAK": 21}, "agreement": "All 3 methods with a value have it raise the resistance, by 20% to 21%.", "in_r²SCAN": {"guest's_neighbours_within_1.25_times_its_shortest_bonds_A": {"Ru": [2.36, 2.48, 2.54, 2.55, 2.58, 2.59, 2.61], "Al": [2.76, 2.87, 2.95, 3.02]}, "widening_over_the_clean_boundary_A": 0.09, "grains'_slide_from_the_start_A": 0.27, "largest_change_in_a_distance_under_3.5_A_from_the_start_A": 0.31, "guest's_Bader_charge_e": -0.21}, "notes_on_the_results": {"doubts": ["In r²SCAN and PBEsol and LAK this cell or the clean one lacks the second, refined self-consistent run, so their difference is less sure."]}}], "the_boundary": {"about": "In r²SCAN, for the clean boundary in the periodic bicrystal. A bond joins unlike atoms within 3.23 Å. An atom is disturbed if its neighbours lie, as a root mean square, over a tenth of the shortest bond from their places in either grain.", "lattice_constants_A": [2.983, 2.983, 2.983], "energy_J_m2": 1.542, "excess_volume_A3_per_A2": 0.24, "repeat's_area_A2": 33.3, "the_boundary's_plane_is": "no mirror or glide plane", "disturbed_atoms_per_nm2": 36.0, "net_bonds_missing_per_nm2": 9.0, "shortest_distances_A": {"bicrystal": {"Al–Al": 2.7, "Al–Ru": 2.43, "Ru–Ru": 2.59}, "bulk": {"Al–Al": 2.98, "Al–Ru": 2.58, "Ru–Ru": 2.98}}}, "structure_at_3.0_guests_per_nm2": {"guest's_place_among_the_atoms_between_counted_from_0": 23, "repeat_in_the_plane_A": [[5.1668, 0.0, 0.0], [1.7223, 6.4441, 0.0]], "lower_crystal": {"fills_the_heights_below_A": 3.231, "vectors_A": [[-5.1668, 0.0, 0.0], [-1.7223, -6.4441, 0.0], [1.7223, 2.3015, 0.7972]], "atoms_A": [["Ru", 1.76, 6.347, 6.021], ["Al", 2.621, 6.808, 8.413]]}, "atoms_between_A": [["Al", 6.063, 5.89, 3.632], ["Ru", 3.483, 5.886, 3.627], ["Al", 0.906, 1.745, 4.438], ["Ru", 3.487, 1.746, 4.432], ["Al", 2.603, 4.042, 5.224], ["Ru", 5.187, 4.042, 5.211], ["Al", 4.341, 6.352, 6.021], ["Ru", 1.754, 6.354, 6.017], ["Ru", 1.762, 2.201, 6.841], ["Al", 4.355, 2.211, 6.849], ["Al", 6.045, 4.497, 7.566], ["Ru", 3.464, 4.504, 7.606], ["Al", 0.902, 0.358, 8.404], ["Ru", 3.495, 0.362, 8.417], ["Al", 2.705, 2.671, 9.22], ["Ru", 5.282, 2.675, 9.293], ["Al", 4.323, 4.94, 9.915], ["Ru", 1.755, 4.915, 10.007], ["Al", 4.408, 0.831, 10.731], ["Ru", 1.833, 0.839, 10.842], ["Ru", 3.46, 3.136, 11.821], ["Al", 0.882, 3.077, 11.84], ["Ru", 5.126, 5.476, 12.26], ["Ru", 2.546, 5.467, 12.294], ["Ru", 1.751, 1.186, 13.426], ["Al", 4.306, 1.289, 13.503], ["Ru", 1.606, 5.425, 14.458], ["Al", 4.176, 5.422, 14.519], ["Ru", 5.241, 3.159, 14.945], ["Al", 2.625, 3.094, 15.058], ["Ru", 3.443, 0.844, 15.896], ["Al", 0.849, 0.859, 15.941], ["Ru", 3.335, 4.941, 16.734], ["Al", 5.904, 4.935, 16.844], ["Al", 4.276, 2.669, 17.471], ["Ru", 1.68, 2.655, 17.491], ["Al", 2.521, 0.357, 18.3], ["Ru", 5.101, 0.366, 18.318], ["Al", 2.49, 4.493, 19.126], ["Ru", 5.069, 4.488, 19.147], ["Al", 0.804, 2.192, 19.895], ["Ru", 3.381, 2.194, 19.897], ["Al", 5.964, 6.34, 20.705], ["Ru", 3.381, 6.332, 20.708], ["Al", 4.231, 4.024, 21.52], ["Ru", 1.654, 4.027, 21.51]], "upper_crystal": {"fills_the_heights_above_A": 21.903, "vectors_A": [[5.1668, 0.0, 0.0], [1.7223, 6.4441, 0.0], [-1.7223, -2.3015, 0.7972]], "atoms_A": [["Ru", 5.109, 0.344, 18.316], ["Al", 4.248, -0.117, 20.707]]}}, "run_times": ["r²SCAN relaxation between two leads, in our DFT code (82 atoms): 14 s on one H200.", "r²SCAN relaxation of a bicrystal and its third vector, in our DFT code, 2 runs (180 atoms): 147 to 217 s each on 32 vCPUs (AMD EPYC, Intel Xeon).", "r²SCAN relaxation between two leads, in our DFT code, 2 runs (82 to 246 atoms): 111 to 812 s each on 32 vCPUs (AMD EPYC 9755).", "r²SCAN transmission in our DFT code (366 atoms): 486 s on one H100.", "PBEsol transmission in our DFT code (366 atoms): 368 s on one H100.", "LAK transmission in our DFT code (366 atoms): 624 s on one H100.", "r²SCAN transmission in our DFT code, 2 runs (122 atoms): 1,322 to 1,531 s each on 32 vCPUs (AMD EPYC 9755, Intel Xeon).", "PBEsol transmission in our DFT code, 2 runs (122 atoms): 525 to 578 s each on 32 vCPUs (AMD EPYC).", "LAK transmission in our DFT code, 2 runs (122 atoms): 1,176 to 2,107 s each on 32 vCPUs (Intel Xeon).", "r²SCAN relaxation of a bicrystal and its third vector, in our DFT code, 2 runs (60 atoms): 143 s each on 16 vCPUs (AMD EPYC 9755, Intel Xeon 6975P-C)."]}